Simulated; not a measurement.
{"title": "Selective deposition: H₂ [hydrogen] on what RuCp₂ [bis(cyclopentadienyl)ruthenium] leaves on β-Si₃N₄(0001) with 6.0 OH and 6.0 NH per nm²", "notation": "A star marks what is bound to the surface. Cp is cyclopentadienyl. Where an atom is called the face's, it may be the fragment's.", "series": [{"series": "Selective deposition: H₂ [hydrogen] on what RuCp₂ [bis(cyclopentadienyl)ruthenium] leaves on each surface", "what_changes": "the surface"}, {"series": "Selective deposition: H₂ [hydrogen] on what each precursor leaves on β-Si₃N₄(0001) with 6.0 OH and 6.0 NH per nm²", "what_changes": "the precursor"}, {"series": "Selective deposition: each co-reactant on what RuCp₂ [bis(cyclopentadienyl)ruthenium] leaves on β-Si₃N₄(0001) with 6.0 OH and 6.0 NH per nm²", "what_changes": "the co-reactant"}], "method": {"slab": "The slab was cut from the bulk crystal, with five atomic planes. Its lowest layers are held at the bulk's places, and their cut bonds are capped with H. Its top was annealed with the learned potential PET-MAD-S 1.6, and r²SCAN+rVV10 then chose among several forms. It carries the product of the fastest first reaction that was found, O–H* + RuCp₂ → O–Ru(C₅H₅)* + CpH. For this record DFT relaxed all but the 60 held atoms of the slab's 160 (RuSi₄₅C₅H₄₀N₆₀O₉), in a periodic cell of 13.16 by 13.16 Å at 120° (1.50 nm²) that is 27.5 Å high.", "dft": "Plane-wave PAW DFT, with a cutoff of 540 eV (around which the plane waves fade out), the Γ point alone, Gaussian smearing of 0.01 eV and a dipole correction. Each gas is one molecule in a box, at the same cutoff. Structures were converged on r²SCAN+rVV10's own forces, to 0.03 eV/Å unless a doubt says otherwise, by our optimiser, in which a learned potential only chooses the next point. Each energy is then a single point with a search for lower electronic states, magnetic ones included. The values in HSE06-D3(BJ), optB88-vdW, rev-vdW-DF2 and ωB97M-V are such single points on r²SCAN+rVV10's structures, and not those methods' own minima or saddles.", "search_for_poses": "The bound state is the lowest unreacted one that the searches for reactions met, so only places near the reacting sites were tried.", "search_for_reactions": "The sorts of reaction were chosen by rule, from the molecule's groups and the face's sites. Each was searched with the potential PET-MAD (PET-MAD-S 1.6, learned from r²SCAN without spin), with D3(BJ) added, from many docked starts at a few sites of each kind, by climbing from half-made bonds and by driving them. A second search with a learned potential proposed further paths. DFT followed the likeliest paths of the likeliest sorts, going by their tops and by how firmly their products are held. A product is its own path's, where one was joined, and a lower one may lie at another site. No barrier was searched for between the gas, the bound state and a path's own start. A lower path, or another reaction altogether, may exist.", "warnings": "The optimiser's points go through the program's interface for dynamics, which can warn of a trajectory's energy whenever the search jumps to an unrelated structure. A real change of electronic state at a given structure shows against its single point, and is then listed as a doubt.", "states": "All of these are r²SCAN+rVV10's, unless a key names another method. An atom's number is its place in the cell, and a bonded neighbour is any atom within about 1.3 times the sum of the covalent radii, which at a saddle can be a mere contact. An imaginary wavenumber is from DFT's curvature along a direction that the optimiser's model gave, so its size is a lower limit. Atoms' moments are Hirshfeld's. A slab's gap and edges are those of the whole thin slab at its k-points, surface states and underside included, so they aren't the material's own. Where a molecule has no bound empty level, its LUMO is a state of its box. The dipole is the whole cell's, and is positive where its positive end is on top. Lists of vibrations hold the other atoms still, and so can give a smaller imaginary one. Positions are those of the molecule and the atoms that hold it, with the vacuum along +z."}, "known_errors": ["This method's transition states missed our check against measurements: r²SCAN+rVV10 put 18 of 19, mostly of small molecules on silicon and metals, lower against the gas than experiments do, and was off by 0.38 eV on average (76% of their mean size, or 3.7 decades in a rate at 250 °C), and rev-vdW-DF2 by 0.30 eV (59%). A second check judged r²SCAN+rVV10's mean errors by pass marks that we fixed beforehand. Its measurements are mostly of small molecules, and its desorptions mostly of weakly bound ones, near 200 K. The 55 free-energy barriers to desorption from metals were 22% off, mostly too high, which passes, but is no better than guessing one value for all (rev-vdW-DF2 was 30% off, mostly too low, and misses). Without Au and Ag r²SCAN+rVV10's error is 32%, which would miss. The 31 on bare oxides and graphite were 18% off, which passes (rev-vdW-DF2 was 29% off, and misses). The 20 prefactors of desorption were 1.5 decades off, mostly too high, which only just passes, but is no better than guessing one value for all. The 16 free-energy barriers to a first reaction on metals were 26% off, mostly too low, which misses (rev-vdW-DF2 was 26% off, mostly too low, and misses). The 14 free-energy barriers to a layer's decomposition on metals were 51% off, mostly too high, which misses, and is no better than guessing one value for all (rev-vdW-DF2 was 50% off, and misses). The worst was four times too high, in a perfect layer that left its fragments no free site, and 3 more layers gave no value. The 10 chances that a precursor reacts at a collision were 4.2 decades off, too high in 8, which misses, and is no better than guessing one value for all (rev-vdW-DF2 was 4.0 decades off, too high in 8, and misses). About half of those references are our estimates from the dose that saturates a face, whereas the calculation is for its best site. The 12 chances that H₂ or CH₄ reacts at a collision with a metal were 1.6 decades off, too high in 12, which passes (rev-vdW-DF2 was 1.0 decades off, too high in 10, and passes). The 43 full layers' densities were 27% off, which misses. On metals the outcome was right for 42 of 43 molecules that react on heating, and 18 of 27 that leave whole, which misses. Another 5 of its slowest cases hadn't ended. No rate was checked for a precursor of Mo, Ru or Hf, on a native oxide, or for any precursor on a layer.", "In r²SCAN+rVV10, 39 bound states moved by 0.02 eV on average (1% of the binding), and by 0.2 eV at most. The tops of 34 fastest reactions moved by 0.11 eV (11% of the barrier): four were lower by 0.1 to 0.5 eV, and three were higher, the worst by 0.8 and 1.2 eV. Once a slower reaction's top fell by 0.5 eV, which made it the fastest. Both searches share their potentials and their rules for sites, so they can miss the same path.", "Outside the rates, energies are electronic ones, extrapolated to no smearing, with no zero-point, thermal or entropy terms and no spin–orbit coupling. They hold for this slab and coverage, and the slab's size wasn't varied for this case.", "The face is one ideal slab, without steps, defects or impurities other than any that its description names, and it carries one such molecule in each cell.", "These are calculated steps on ideal slabs, and no forecast of whether or where a film grows, even where the methods agree. A rule that we built on such steps called 22 of 50 published cases of selective deposition rightly (44%), where always saying “no selectivity” gets 25.", "The hydroxylated Si₃N₄ slab isn't in its lowest form. The values here count from the slab as it was prepared, unless they say otherwise."], "binding": {"value": {"quantity": "adsorption energy, which is negative where it binds. With its sign turned it's the barrier to desorption, if none lies in the way of adsorption", "eV": {"r²SCAN+rVV10": -0.58, "HSE06-D3(BJ)": -0.64, "optB88-vdW": -0.45, "rev-vdW-DF2": -0.5, "ωB97M-V": -0.57}, "agreement": "The slab's 5 methods with dispersion agree on the sign, and span 0.19 eV, or 33% of r²SCAN+rVV10's value."}, "held_by": "2 bonds between its H and the face's Ru", "shortest_distances_Å": {"its H to the face's Ru": 1.73}, "its_most_stretched_bond": "H–H, by 15%", "states": {"the surface alone": {"bonded_neighbours_Å": {"Ru150": "O133 1.91, C151 2.10, C155 2.11, C152 2.12, C154 2.12, C153 2.13"}, "bader_charges_e": {"Ru150": 0.72}, "gap_eV": {"r²SCAN+rVV10": 2.35, "HSE06-D3(BJ)": 3.6}, "band_edges_from_the_vacuum_eV": {"r²SCAN+rVV10": {"highest_filled": -5.05, "lowest_empty": -2.7}, "HSE06-D3(BJ)": {"highest_filled": -5.73, "lowest_empty": -2.13}}, "dipole_e_Å": -0.55}, "the free molecule": {"bonded_neighbours_Å": {"H161": "H162 0.74", "H162": "H161 0.74"}, "bader_charges_e": {"H161": 0.0, "H162": 0.0}, "homo_lumo_gap_eV": {"r²SCAN+rVV10": 10.91, "HSE06-D3(BJ)": 11.49}}, "the bound molecule": {"bonded_neighbours_Å": {"Ru150": "H161 1.73, H162 1.80, O133 2.01, C151 2.12, C154 2.12, C153 2.13, C152 2.14, C155 2.16", "H161": "H162 0.85, Ru150 1.73", "H162": "H161 0.85, Ru150 1.80"}, "bader_charges_e": {"Ru150": 0.79, "H161": 0.01, "H162": -0.03, "sum over the atoms from the gas": -0.02}, "gap_eV": {"r²SCAN+rVV10": 2.35, "HSE06-D3(BJ)": 3.61}, "dipole_e_Å": -0.4}}, "vibrations": {"method": "r²SCAN+rVV10, harmonic, with imaginary wavenumbers written as negative", "moving_atoms": "H2", "zero_point_energy_less_the_reactants_eV": 0.15, "wavenumbers_per_cm": [2929, 1686, 1019, 556, 450, 268]}, "positions_Å": "Ru150 2.76 1.56 16.15; H161 2.85 3.24 16.52; H162 2.49 3.29 15.75"}, "notes_on_the_binding": ["CCSD(T) on a cluster gave no energy for the surface alone and the bound molecule. Its T₁ diagnostic of 0.029 is too large for one reference to be trusted."], "reactions": [{"sort": "scission of its H–H bond across the fragment's bond to the face", "equation": "Ru(C₅H₅)* + H₂ → RuH(C₅H₅)* + H*, with that H on an atom that held the fragment", "outcome": "The path that DFT followed, whose products are given, has its saddle 0.10 eV higher in r²SCAN+rVV10. Another proposed top converged to a lower conformer of that saddle, at the same site or an equivalent one. It wasn't followed down, and is given as an approximate top. The product has a lower form, which a learned potential found and DFT relaxed, and the way to it wasn't calculated. The reaction energy is that form's.", "doubts": ["Some of these results are doubtful; see the notes after them."], "values": [{"quantity": "barrier, from the bound molecule to the approximate top", "eV": {"r²SCAN+rVV10": 0.99, "HSE06-D3(BJ)": 1.03, "optB88-vdW": 1.06, "rev-vdW-DF2": 1.05, "ωB97M-V": 1.0}, "agreement": "The slab's 5 methods with dispersion span 0.07 eV, or 7% of r²SCAN+rVV10's value."}, {"quantity": "energy of the approximate top, from the reactants apart", "eV": {"r²SCAN+rVV10": 0.42, "HSE06-D3(BJ)": 0.39, "optB88-vdW": 0.61, "rev-vdW-DF2": 0.55, "ωB97M-V": 0.43}, "agreement": "The slab's 5 methods with dispersion agree on the sign, and span 0.22 eV, or 52% of r²SCAN+rVV10's value."}, {"quantity": "reaction energy with all the products on the surface, from the reactants apart", "eV": {"r²SCAN+rVV10": -0.19, "HSE06-D3(BJ)": -0.28, "optB88-vdW": 0.01, "rev-vdW-DF2": -0.04, "ωB97M-V": -0.27}, "agreement": "The slab's 5 methods with dispersion lie on both sides of zero, and span 0.29 eV, or 153% of r²SCAN+rVV10's value."}], "notes": ["CCSD(T) on a cluster gave no energy for the surface before the step, the saddle, the path's end and the adsorbed complex. Its T₁ diagnostic of 0.029 is too large for one reference to be trusted."], "states": [{"state": "the approximate top", "lengths_Å": {"H162–O133": 1.23, "Ru150–H161": 1.75, "H161–H162": 1.1, "Ru150–O133": 2.17}, "bonded_neighbours_Å": {"O133": "H162 1.23, Si85 1.63, Ru150 2.17", "Ru150": "H161 1.75, H162 1.85, C151 2.09, C155 2.11, C154 2.12, C153 2.15, C152 2.17, O133 2.17", "H161": "Ru150 1.75", "H162": "O133 1.23, Ru150 1.85"}, "bader_charges_e": {"O133": -1.44, "Ru150": 0.68, "H161": -0.33, "H162": 0.41}, "gap_eV": {"r²SCAN+rVV10": 2.16, "HSE06-D3(BJ)": 3.43}, "dipole_e_Å": -0.59}, {"state": "the settled product", "bonded_neighbours_Å": {"O133": "H162 1.01, Si85 1.67, Ru150 2.18", "Ru150": "H161 1.69, C153 2.10, C151 2.10, C152 2.10, C155 2.16, C154 2.20, O133 2.18", "H161": "Ru150 1.69", "H162": "O133 1.01"}, "bader_charges_e": {"O133": -1.46, "Ru150": 0.63, "H161": -0.41, "H162": 0.62}, "gap_eV": {"r²SCAN+rVV10": 2.02, "HSE06-D3(BJ)": 3.27}, "dipole_e_Å": -0.83}], "vibrations_at_its_top": {"method": "r²SCAN+rVV10, harmonic, with imaginary wavenumbers written as negative", "moving_atoms": "H2O", "zero_point_energy_less_the_reactants_eV": 0.09, "wavenumbers_per_cm": [1823, 1631, 1192, 960, 730, 401, 349, 308, -1065]}, "positions_Å": {"the approximate top": "Si85 1.54 2.22 13.01; O133 2.04 1.38 14.32; Ru150 0.92 1.54 16.17; H161 0.57 0.02 15.38; H162 1.28 0.48 14.69", "the settled product": "Si85 1.52 2.23 12.99; O133 1.96 1.25 14.27; Ru150 0.62 1.28 15.99; C151 0.24 1.34 18.05; C152 -0.93 1.74 17.34; C153 -0.58 2.90 16.57; C154 0.78 3.28 16.88; C155 1.29 2.30 17.76; H161 -0.06 -0.13 15.36; H162 1.91 0.30 13.93"}, "notes_on_the_results": {"doubts": ["Its saddle is DFT's version of a proposed path's top, and wasn't joined to the reactants and the product, so a higher one may lie on the way."]}}, {"sort": "transfer of its hydrogen to the fragment's C₅H₅", "equation": "Ru(C₅H₅)* + H₂ → RuH* + CpH", "reacting_bonds": {"where_the_product's_search_began": "at the grafted Ru, with the molecule's hydrogen going straight to the C₅H₅", "bonds_to_form": ["H162–C152", "Ru150–H161"], "bonds_to_break": ["H161–H162"], "bonds_free_to_break_or_stay": ["Ru150–C151", "Ru150–C152", "Ru150–C153", "Ru150–C154", "Ru150–C155"]}, "outcome": "No path for this step was found, so the barrier is unknown. The search ended thus: “The search hadn't ended after 540 DFT calculations.” The product is the lowest that a separate search with the potential found, relaxed by DFT. The product has a lower form, which DFT reached by first holding it as a triplet, and the way to it wasn't calculated.", "values": [{"quantity": "reaction energy with the by-product in the gas, from the reactants apart", "eV": {"r²SCAN+rVV10": 2.64, "HSE06-D3(BJ)": 2.35, "optB88-vdW": 2.71, "rev-vdW-DF2": 2.67, "ωB97M-V": 2.49}, "agreement": "The slab's 5 methods with dispersion agree on the sign, and span 0.36 eV, or 14% of r²SCAN+rVV10's value."}, {"quantity": "the same, with the product in its settled form", "eV": {"r²SCAN+rVV10": 2.22, "HSE06-D3(BJ)": 2.0, "optB88-vdW": 2.55, "rev-vdW-DF2": 2.59, "ωB97M-V": 2.15}, "agreement": "The slab's 5 methods with dispersion agree on the sign, and span 0.59 eV, or 27% of r²SCAN+rVV10's value."}], "states": [{"state": "the surface after the step", "is": "a minimum", "lengths_Å": {"Ru150–H161": 1.55}, "bonded_neighbours_Å": {"Ru150": "H161 1.55, O133 2.02, O146 2.30, N103 2.06, Si93 2.41", "H161": "Ru150 1.55"}, "bader_charges_e": {"Ru150": 0.59, "H161": -0.12}, "gap_eV": {"r²SCAN+rVV10": 1.93, "HSE06-D3(BJ)": 3.38}, "band_edges_from_the_vacuum_eV": {"r²SCAN+rVV10": {"highest_filled": -4.99, "lowest_empty": -3.06}, "HSE06-D3(BJ)": {"highest_filled": -5.87, "lowest_empty": -2.5}}, "dipole_e_Å": -1.28, "other_bonds_since_the_reactants": "Si93–Ru150, N103–Ru150 and O146–Ru150 formed"}, {"state": "the settled product", "bonded_neighbours_Å": {"Ru150": "H161 1.62, O133 1.94, O146 2.20, N103 2.29", "H161": "Ru150 1.62"}, "bader_charges_e": {"Ru150": 0.8, "H161": -0.29}, "moments_muB": {"cell": 2.0, "Ru150": 1.75, "O133": 0.12}, "gap_eV": {"r²SCAN+rVV10": 1.32, "HSE06-D3(BJ)": 2.73}, "dipole_e_Å": -1.37}]}], "rates": {"about": "Rates are by transition-state theory, from each named method's energies on r²SCAN+rVV10's structures, with a value for each temperature. The spread is the range of the methods' logarithms. rev-vdW-DF2 and optB88-vdW are close kin, so their agreement shows little. Gases are ideal, with their translation, rigid rotation, symmetry number and spin. Calculated vibrations are r²SCAN+rVV10's harmonic ones, of the whole molecule and of the surface's light atoms that it engages. A small imaginary one counts as real, and any under 50 cm⁻¹ is raised to that. Estimated vibrations come from a rule of ours, which turns a gas's rigid motions into soft vibrations and is fitted to calculated ones, so their prefactors are only typical ones. On 919 calculated states, most of them outside that fit, it misses the free energy's thermal part by 12% on average (about 13-fold in a rate at 280 °C), and by far more with bulky ligands, so it's shifted to match a like calculated state where there is one. Every site is taken to cover 0.2 nm², to match the calculated one, to ignore its neighbours and to trap each molecule that strikes it while it's empty. Desorption follows from that by detailed balance. “At once” marks a constant over kT/h, about 10¹³ s⁻¹, where this theory fails and no spread is given. A reaction's rate is how fast an unreacted site is converted for good, if that were its only reaction. A product can fall back until its by-product leaves, or until a further step uses it up, which is assumed to take a second. Only the time that a site spends unreacted is counted, so a rate can exceed that step's. The rate includes the wait for a molecule, so it can't exceed the collisions, and methods that all reach that limit may still differ on the barrier. Tunnelling, other conformers and a weakly bound molecule's free gliding are left out, so the spread isn't the whole error. These are single steps on an ideal face, and not rates of growth.", "celsius": [150, 250, 350, 450], "gas_pressure_Pa": 10, "log10_collisions_with_a_site_per_second": [5.3, 5.2, 5.2, 5.1], "the_whole_molecule": {"vibrations": "calculated", "entropy_of_adsorption_J_per_mol_K_at_250_C_and_1_bar": -121, "desorption": {"log10_prefactor_per_second_at_250_C": 15.3, "arrhenius_activation_energy_eV_at_250_C": {"r²SCAN+rVV10": 0.47, "rev-vdW-DF2": 0.4, "optB88-vdW": 0.35, "HSE06-D3(BJ)": 0.54, "ωB97M-V": 0.47}, "log10_rate_constant_per_second": {"r²SCAN+rVV10": [9.6, 10.7, 11.4, 12.0], "rev-vdW-DF2": [10.5, 11.4, 12.1, 12.5], "optB88-vdW": [11.1, 11.9, 12.4, 12.8], "HSE06-D3(BJ)": [8.9, 10.1, 10.9, 11.5], "ωB97M-V": [9.7, 10.8, 11.5, 12.0], "spread": [2.2, 1.8, 1.5, 1.3]}}, "log10_share_of_sites_taken_if_it_did_not_react": {"r²SCAN+rVV10": [-4.4, -5.5, -6.3, -6.8], "rev-vdW-DF2": [-5.3, -6.2, -6.9, -7.4], "optB88-vdW": [-5.8, -6.7, -7.3, -7.7], "HSE06-D3(BJ)": [-3.6, -4.9, -5.8, -6.4], "ωB97M-V": [-4.4, -5.6, -6.3, -6.9], "spread": [2.2, 1.8, 1.5, 1.3]}}, "reactions": [{"equation": "Ru(C₅H₅)* + H₂ → RuH(C₅H₅)* + H*, with that H on an atom that held the fragment", "note": "An approximate top stands in for its transition state, so its rate is rough. By r²SCAN+rVV10 at 150 °C its product mostly falls back, so its rate rests on the assumed further step, and would be higher if that is quicker.", "vibrations": "calculated", "over_its_transition_state_from_the_bound_molecule": {"log10_prefactor_per_second_at_250_C": 12.7, "arrhenius_activation_energy_eV_at_250_C": {"r²SCAN+rVV10": 0.94, "rev-vdW-DF2": 0.99, "optB88-vdW": 1.01, "HSE06-D3(BJ)": 0.97, "ωB97M-V": 0.95}, "log10_rate_constant_per_second": {"r²SCAN+rVV10": [1.5, 3.7, 5.1, 6.2], "rev-vdW-DF2": [0.9, 3.1, 4.7, 5.8], "optB88-vdW": [0.7, 3.0, 4.5, 5.7], "HSE06-D3(BJ)": [1.1, 3.3, 4.8, 5.9], "ωB97M-V": [1.4, 3.6, 5.0, 6.1], "spread": [0.8, 0.7, 0.6, 0.5]}}, "log10_reverse_rate_constant_per_second": {"r²SCAN+rVV10": [7.5, 8.7, 9.5, 10.1], "rev-vdW-DF2": [7.8, 8.9, 9.7, 10.2], "optB88-vdW": [7.6, 8.7, 9.5, 10.1], "HSE06-D3(BJ)": [6.8, 8.1, 9.0, 9.6], "ωB97M-V": [6.4, 7.8, 8.7, 9.4], "spread": [1.4, 1.1, 1.0, 0.8]}, "log10_rate_of_first_reaching_its_product_per_site_per_second": {"r²SCAN+rVV10": [-2.9, -1.9, -1.2, -0.7], "rev-vdW-DF2": [-4.4, -3.1, -2.2, -1.6], "optB88-vdW": [-5.1, -3.7, -2.7, -2.0], "HSE06-D3(BJ)": [-2.5, -1.5, -0.9, -0.4], "ωB97M-V": [-3.1, -2.0, -1.3, -0.8], "spread": [2.6, 2.2, 1.8, 1.6]}, "log10_rate_per_site_per_second_if_it_were_the_only_reaction": {"r²SCAN+rVV10": [-10.4, -10.6, -10.7, -10.7], "rev-vdW-DF2": [-12.2, -12.0, -11.9, -11.8], "optB88-vdW": [-12.7, -12.4, -12.2, -12.1], "HSE06-D3(BJ)": [-9.3, -9.7, -9.9, -10.1], "ωB97M-V": [-9.5, -9.8, -10.0, -10.2], "spread": [3.4, 2.7, 2.3, 2.0]}}, {"equation": "Ru(C₅H₅)* + H₂ → RuH* + CpH", "note": "No path was found, so it has no rate."}]}, "notes_on_the_results": {"doubts": ["The crystal's own narrow channels run straight through the slab, to its held back. Its lowest empty level lies at its back.", "The fragment is taken as given. By r²SCAN+rVV10 at 250 °C and 10 Pa it forms at 10^-14.7 s⁻¹ for each site."]}, "run_times": ["r²SCAN+rVV10 relaxation, with the learned potential PET-MAD choosing the steps, 13 runs (151 to 162 atoms): 82 to 872 s each on 16 vCPUs (AMD EPYC, Intel Xeon).", "r²SCAN+rVV10 single point, with a search for lower electronic states, 17 runs (151 to 162 atoms): 91 to 414 s each on 16 vCPUs (AMD EPYC, Intel Xeon).", "r²SCAN+rVV10 relaxation of a molecule in the DFT code, with the learned potential PET-MAD choosing the steps, 2 runs (2 to 11 atoms): 13 to 95 s each on 8 vCPUs (AMD EPYC, Intel Xeon).", "r²SCAN+rVV10 single point of a molecule in the DFT code, with a search for lower electronic states, 2 runs (2 to 11 atoms): 18 to 144 s each on 8 vCPUs (AMD EPYC, Intel Xeon).", "search for the step's paths with the learned potential PET-MAD and D3(BJ), 2 runs (162 atoms): 3,272 to 7,611 s each on 16 vCPUs (AMD EPYC).", "first guesses at the step's saddles with the learned potential PET-MAD and D3(BJ), 2 runs (162 atoms): 416 to 570 s each on 16 vCPUs (AMD EPYC, Intel Xeon).", "searches for saddles and their ends with a learned potential, and not DFT, 5 runs (162 atoms): 10 to 319 s each on one shared H100.", "turning groups about their bonds, with no energies: 3 s on 4 vCPUs (AMD EPYC).", "checks of the proposed structures with the learned potential PET-MAD and D3(BJ) (162 atoms): 650 s on 8 vCPUs (AMD EPYC).", "r²SCAN+rVV10 search for saddles and their ends in the DFT code, with the learned potential PET-MAD choosing the steps, 2 runs (162 atoms): 1,093 to 18,564 s each on 32 vCPUs (AMD EPYC, Intel Xeon).", "anneals by molecular dynamics, and relaxations with a learned potential, and not DFT, 2 runs (151 to 162 atoms): 44 to 53 s each on one shared H100.", "rev-vdW-DF2 single point, with a search for lower electronic states, 6 runs (151 to 162 atoms): 55 to 390 s each on 16 vCPUs (AMD EPYC, Intel Xeon).", "optB88-vdW single point, with a search for lower electronic states, 6 runs (151 to 162 atoms): 72 to 369 s each on 16 vCPUs (AMD EPYC, Intel Xeon).", "HSE06-D3(BJ) single point, with a search for lower electronic states, 6 runs (151 to 162 atoms): 385 to 1,026 s each on 16 vCPUs (AMD EPYC, Intel Xeon).", "a run of the DFT code that needed more memory, 5 runs (151 to 162 atoms): 789 to 1,846 s each on 16 vCPUs (AMD EPYC, Intel Xeon).", "ωB97M-V single point, with a search for lower electronic states, 5 runs (151 to 162 atoms): 639 to 1,296 s each on 32 vCPUs (AMD EPYC, Intel Xeon).", "rev-vdW-DF2 single point of a molecule in the DFT code, with a search for lower electronic states, 2 runs (2 to 11 atoms): 10 to 23 s each on 8 vCPUs (AMD EPYC).", "optB88-vdW single point of a molecule in the DFT code, with a search for lower electronic states, 2 runs (2 to 11 atoms): 10 to 76 s each on 8 vCPUs (AMD EPYC, Intel Xeon).", "HSE06-D3(BJ) single point of a molecule in the DFT code, with a search for lower electronic states, 2 runs (2 to 11 atoms): 9 to 86 s each on 8 vCPUs (AMD EPYC, Intel Xeon).", "ωB97M-V single point of a molecule in the DFT code, with a search for lower electronic states, 2 runs (2 to 11 atoms): 25 to 76 s each on 8 vCPUs (AMD EPYC).", "rev-vdW-DF2 single points on 3 structures in the DFT code, with a search for lower electronic states (162 atoms): 163 s on 16 vCPUs (AMD EPYC).", "optB88-vdW single points on 3 structures in the DFT code, with a search for lower electronic states (162 atoms): 349 s on 16 vCPUs (Intel Xeon).", "HSE06-D3(BJ) single points on 3 structures in the DFT code, with a search for lower electronic states (162 atoms): 3,034 s on 16 vCPUs (Intel Xeon).", "ωB97M-V single points on 3 structures in the DFT code, with a search for lower electronic states (162 atoms): 4,568 s on 16 vCPUs (AMD EPYC).", "search for the lowest product with the learned potential PET-MAD and D3(BJ) (162 atoms): 566 s on 16 vCPUs (AMD EPYC).", "r²SCAN+rVV10 search near a path's top in the DFT code, with the learned potential PET-MAD choosing the steps (162 atoms): 957 s on 16 vCPUs (Intel Xeon).", "r²SCAN+rVV10 force constants by finite differences in the DFT code, 7 runs (160 to 162 atoms): 262 to 717 s each on 16 vCPUs (Intel Xeon).", "r²SCAN+rVV10 force constants by finite differences in the DFT code (2 atoms): 25 s on 8 vCPUs (AMD EPYC).", "single points of a molecule or a capped cluster in HSE06-D3(BJ), ωB97M-V, r²SCAN+rVV10, in a triple-zeta basis, in the DFT code, 5 runs (2 to 18 atoms): 5 to 98 s each on 8 vCPUs (AMD EPYC, Intel Xeon).", "CCSD(T) of a molecule or a capped cluster in a triple-zeta basis, with MP2 in a quadruple-zeta one, in the DFT code, 4 runs (16 to 18 atoms): 225 to 430 s each on 16 vCPUs (Intel Xeon).", "CCSD(T) of a molecule or a capped cluster in a triple-zeta basis, with MP2 in a quadruple-zeta one, in the DFT code (2 atoms): 5 s on 8 vCPUs (AMD EPYC).", "ωB97M-V single point, with a search for lower electronic states (162 atoms): 4,618 s on 16 vCPUs (Intel Xeon)."]}